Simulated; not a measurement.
{"formula": "Mg2PbBi2", "space_group": "P-3m1", "property": "effective masses", "method": {"name": "r²SCAN+rVV10 without spin–orbit coupling or phonons, as the bare bands' conductivity masses, averaged over each edge's carriers at 300 K", "program": "The DFT code and BoltzTraP2 26.3.1", "known_error": "In our tests on two lead chalcogenides, of whose gaps spin–orbit coupling takes much, masses without it were about four times the measured ones or more."}, "notes": ["A carrier's mass is the harmonic mean over directions.", "The distance to the next band is the least at one k-point, among the states within 0.1 eV of the edge.", "The remaining notes are on the crystal's structure and ground state.", "Without spin–orbit coupling, the gap in r²SCAN+rVV10 of a compound of Pb, Bi or Po can be far wider than the real one, as it is in PbTe and Bi₂Te₃.", "With spin–orbit coupling a gap in r²SCAN+rVV10 is usually too narrow, so it needn't be nearer the real one than the gap without."], "caution": "Some of these results are doubtful; see the notes after them.", "values": {"electron_mass_mₑ": 0.099, "electron_masses_by_direction_mₑ": {"in the ab plane": 0.068, "along c": 1.0}, "electron_density_of_states_mass_mₑ": 0.15, "effective_density_of_conduction_states_at_300_K_per_cm3": 1.4e+18, "conduction_bottom_at": "A", "distance_to_the_next_conduction_band_eV": 0.81, "hole_mass_mₑ": 0.33, "hole_masses_by_direction_mₑ": {"in the ab plane": 0.26, "along c": 0.77}, "hole_density_of_states_mass_mₑ": 0.96, "effective_density_of_valence_states_at_300_K_per_cm3": 2.3e+19, "valence_top_at": "A", "distance_to_the_next_valence_band_eV": 0.11}, "structure": {"cell": {"a": 4.805, "c": 7.684}, "sites": [["Mg", "2d", "1/3", "2/3", 0.3697], ["Pb", "1a", 0, 0, 0], ["Bi", "2d", "1/3", "2/3", 0.756]], "relaxed_in": "r²SCAN+rVV10", "starting_structure": "a calculated one, made by putting other elements into a structure from the Materials Project or the Crystallography Open Database and relaxing it with the learned potential PET-OMat"}, "ground_state": {"method": "r²SCAN+rVV10", "program": "dft", "energy_above_hull_meV_per_atom": 0, "magnetic_order": "none"}, "notes_on_the_results": {"notes": ["Spin–orbit coupling, which is left out, takes much of HSE06's gap, so the real masses may be far from these, and even several times lighter.", "With spin–orbit coupling HSE06 leaves little or no gap, so the real crystal may be a semimetal without these band edges."]}, "run_times": {"this_property": ["r²SCAN+rVV10 single point with band energies (5 atoms, 196 k-points, bands at 54 k-points): 6 s on 4 vCPUs (AMD EPYC).", "r²SCAN+rVV10 single point with band energies, 5 runs (5 atoms, 196 k-points): from 3 s (bands at 260 k-points) to 15 s (bands at 320 k-points) on 16 vCPUs, summing to 41 s.", "BoltzTraP2, band interpolation and Boltzmann transport (5 atoms, 5 bands, 828 irreducible k-points): 36 s on 4 vCPUs (AMD EPYC).", "Together these used 14 vCPU-minutes."]}}